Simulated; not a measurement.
{"formula": "RhGeTe", "space_group": "P2_1", "property": "relaxed structure and formation energy", "method": {"name": "r²SCAN", "program": "dft", "known_error": "On compounds other than oxides and halides in our tests, it missed measured formation enthalpies by 0.06 eV per atom and volumes by 1.6% on average. Its competing phases and elements may have used any of our builds. Put on one zero, their energies agreed within 0.13 meV per atom in nine of ten, but about one magnetic run in fifty ended in another state."}, "notes": ["A learned potential took the relaxation's first steps, and DFT finished it. No distortion of lower symmetry was looked for, except any that an order of spins or orbitals brings, so the crystal may be unstable against one.", "The values with spin–orbit coupling rest on a further run, with no atom moved. All the others leave it out.", "The hull is built from a list of measured and predicted phases of these elements, in the same method. Most of those were relaxed by a learned potential and then loosely by DFT, which in a few left the potential's cell as it was.", "In our tests the cohesive energies of 22 transition metals missed by 0.4 eV per atom on average, and a compound carries its elements' errors in proportion.", "A label such as Rh1 counts that element's sites, in the structure's order.", "The formation energy is relative to fcc Rh, diamond Ge and trigonal Te."], "caution": "Some of these results are doubtful; see the notes after them.", "values": {"formation_energy_eV_per_atom": -0.415, "energy_above_hull_meV_per_atom": 105, "cohesive_energy_eV_per_atom": 4.28, "band_gap_eV": 0.22, "gap_is_direct": false, "least_direct_gap_eV": 0.38, "density_g_per_cm3": 8.33, "volume_Å3_per_atom": 20.14, "magnetic_order": "none", "formation_energy_with_spin_orbit_eV_per_atom": -0.409, "band_gap_with_spin_orbit_eV": 0.16, "least_direct_gap_with_spin_orbit_eV": 0.34, "dimensions_of_bonding": 3, "is_polar": true, "nearest_neighbours_Å": {"Rh–Ge": 2.44, "Rh–Te": 2.6}, "neighbours": {"Rh1": "3 Ge (1 at 2.44, 1 at 2.48 and 1 at 2.56 Å), 3 Te (1 at 2.60, 1 at 2.63 and 1 at 2.68 Å) and 1 Rh at 3.02 Å", "Rh2": "3 Ge (1 at 2.47, 1 at 2.51 and 1 at 2.60 Å), 3 Te (1 at 2.60, 1 at 2.62 and 1 at 2.67 Å) and 1 Rh at 3.02 Å", "Ge1": "3 Rh (1 at 2.44, 1 at 2.47 and 1 at 2.48 Å) and 1 Te at 2.77 Å [2 more Te at 3.45 to 3.48 Å]", "Ge2": "3 Rh (1 at 2.51, 1 at 2.56 and 1 at 2.60 Å), 2 Te at 2.72 and 3.28 Å and 1 Ge at 3.29 Å [2 more Te at 3.46 to 3.49 Å]", "Te1": "3 Rh (2 at 2.60 and 1 at 2.62 Å) and 2 Ge at 2.72 and 3.28 Å", "Te2": "3 Rh (1 at 2.63, 1 at 2.67 and 1 at 2.68 Å) and 1 Ge at 2.77 Å"}, "lowest_mixture_of_other_formulas": [{"formula": "Rh2Ge3Te3", "space_group": "R-3", "share_of_atoms": 0.533, "formation_energy_eV_per_atom": -0.424, "structure_is_from": "our own calculations"}, {"formula": "RhGe", "space_group": "Pnma", "share_of_atoms": 0.267, "formation_energy_eV_per_atom": -0.558, "structure_is_from": "the Materials Project"}, {"formula": "RhTe2", "space_group": "C2/m", "share_of_atoms": 0.2, "formation_energy_eV_per_atom": -0.469, "structure_is_by_analogy": true}], "energy_above_that_mixture_meV_per_atom": 54}, "structure": {"cell": {"a": 6.42, "b": 6.388, "c": 6.513, "beta": 115.2}, "sites": [["Rh", "2a", 0.2242, 0, 0.467], ["Rh", "2a", 0.2292, 0.5015, 0.9511], ["Ge", "2a", 0.1473, 0.3466, 0.5775], ["Ge", "2a", 0.3536, 0.8525, 0.8686], ["Te", "2a", 0.1651, 0.1213, 0.0654], ["Te", "2a", 0.3433, 0.6191, 0.3792]], "relaxed_in": "r²SCAN", "before_relaxation": {"source": "a calculated one from the Alexandria database", "space_group": "P2_1", "cell": {"a": 6.455, "b": 6.432, "c": 6.56, "beta": 115.3}, "sites": [["Rh", "2a", 0.2249, 0, 0.465], ["Rh", "2a", 0.2284, 0.503, 0.9498], ["Ge", "2a", 0.1465, 0.3454, 0.5766], ["Ge", "2a", 0.3544, 0.8513, 0.8658], ["Te", "2a", 0.1664, 0.1222, 0.0637], ["Te", "2a", 0.3423, 0.6199, 0.3781]]}}, "notes_on_the_results": {"notes": ["With a gap as narrow as this crystal's, r²SCAN can put the wrong valley lowest, as it does in Ge.", "Through its 3 Te, each Rh shares corners with 6 Rh (Rh–Te–Rh 71 to 126°). That count leaves out Ge.", "The crystal lies 105 meV per atom above another structure of this formula, one from the Materials Project in space group Pbca. That structure has a formation energy of −0.519 eV per atom and 19.9 Å³ per atom, and is listed with 24 atoms in its primitive cell. On its own mesh of k-points, that structure's gap is 0.4 eV in r²SCAN (a full calculation, which looks between those k-points, may find it up to 1 eV narrower, or closed). The Materials Project or the COD lists a sample in that space group.", "The RhTe₂ in the mixture lies 37 meV per atom below a measured form, which is in space group Pa-3 (COD 4124648).", "No moments survive from a start with parallel spins.", "The band gap is indirect, from a point near k = (0.45, 0, 0.07) to the zone-boundary point k = (0, 0, 0.5). The least direct gap lies at the zone-boundary point k = (0.5, 0, 0). Here k is in the reciprocal axes of the conventional cell.", "Spin–orbit coupling changes the gap by at most a third, and on average narrows the direct gaps by under a third of the least one, so the bands are taken not to be inverted by it.", "In r²SCAN, a gap as narrow as this crystal's is often half the real one, or less."]}, "run_times": {"relaxation_and_ground_state": ["The learned potential PET-MAD, first guess at the structure, which DFT may not use (12 atoms): 18 s on 4 vCPUs (AMD EPYC).", "r²SCAN single point, 4 runs (12 atoms): from 25 s (48 k-points) to 99 s (192 k-points) on 4 vCPUs (Intel Xeon), summing to 3.4 min.", "r²SCAN relaxation (12 atoms, 72 k-points, 6 steps): 16 s on 16 vCPUs (Intel Xeon).", "r²SCAN single point with band energies, 3 runs (12 atoms, 90 k-points): from 10 s (bands at 74 k-points) to 58 s (bands at 181 k-points) on 16 vCPUs, summing to 87 s.", "r²SCAN+SOC single point with band energies, 2 runs (12 atoms, 48 k-points): 23 s (bands at 14 k-points) and 26 s (with a search for the band edges over many further k-points) on 16 vCPUs.", "Together these used 55 vCPU-minutes."]}}